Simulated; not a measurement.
{"formula": "YbCdGe", "space_group": "P-62m", "property": "electron–phonon coupling and superconductivity", "method": {"name": "An attempt at harmonic phonons and their coupling to the electrons by linear response in PBEsol, with spin–orbit coupling, and then at the isotropic Eliashberg equations, with an assumed μ* of 0.13, the conventional value (arXiv:cond-mat/9604124), which we take at the phonons' root mean square energy", "program": "dft", "known_error": "In our tests on 11 heavy superconductors it gave 0.4 to 3.4 times the measured transition temperatures, and typically 0.8 times, but no crystal in those tests has f electrons among its bands. Those runs had passed the checks that this one failed."}, "notes": ["The second relaxation has no spin–orbit coupling.", "It's in PBEsol since we don't run r²SCAN's linear response with spin–orbit coupling.", "The remaining notes are on the crystal's structure and ground state.", "r²SCAN binds trivalent Yb too weakly, by about 0.6 eV for each Yb atom beyond its usual error, and divalent YbCl₂ by 0.4, in our tests against measurement. It also puts Yb's filled 4f levels too high, which narrows the gap of a compound of divalent Yb or closes it."], "caution": "Some of these results are doubtful; see the notes after them.", "values": {"electron_phonon_coupling_lambda": null, "superconducting_temperature_K": null}, "structure": {"cell": {"a": 7.264, "c": 4.382}, "sites": [["Yb", "3f", 0.4152, 0, 0], ["Cd", "3g", 0.7472, 0, 0.5], ["Ge", "1a", 0, 0, 0], ["Ge", "2d", "1/3", "2/3", 0.5]], "relaxed_in": "r²SCAN", "starting_structure": "a calculated one from the Materials Project"}, "ground_state": {"method": "r²SCAN", "program": "dft", "energy_above_hull_meV_per_atom": 0, "magnetic_order": "none"}, "notes_on_the_results": {"notes": ["No value is given. It is a semimetal or a poor metal, with a plasma energy of 0.8 eV in PBEsol, whose few carriers depend too much on the functional and the mesh.", "The run's numbers follow all the same. They may be far off.", "The DFT code relaxed the crystal again in PBEsol, where its volume is 3.4% smaller. Linear response gave its harmonic phonons and their coupling to the electrons, with spin–orbit coupling, on a mesh that stands for a supercell 13 Å wide. The electrons' smearing of 0.4 eV, with which the phonons were calculated, can hide a weak charge-density wave. For the sums over the Fermi surface, the phonons and their coupling were interpolated onto a much denser mesh.", "Coupling: λ = 0.03, with 0.19 states per eV per atom at PBEsol's Fermi level. The phonons that couple have a logarithmic mean of 10.4 meV and a root mean square of 13.9 meV, so λ⟨ω²⟩ = 6 meV². That product goes inversely as the mass of the atoms that move, so it weighs light atoms most, and compares the strength of scattering only between crystals of like masses. The highest phonon is 23.4 meV.", "Phonons under 10.7 meV give half of λ. By wavevector, the 9% of the zone that couples most strongly gives half. The three lowest of the 27 branches give 22%. By the atoms that move, Yb gives 0.01, Cd gives 0.01 and Ge gives 0.01.", "Transition: the isotropic Eliashberg equations give none down to 0.1 K with an assumed repulsion of μ* = 0.13, or even 0.10.", "The coupling makes the electrons 1 + λ = 1.03 times as heavy, and with that their heat capacity over the temperature is γ = 1.37 mJ/(mol K²) per formula unit. The bands alone give a plasma energy of E = 0.8 eV and a Fermi speed of v = 0.17 × 10⁶ m/s, in the mean over directions. With no isotropic transition, no gap, penetration depth or coherence length is given.", "With an eighth of the points on the mesh for the Fermi surface, λ comes out 2% lower. The density of states on the mesh for the Fermi surface is 7% below the converged one, so λ is probably about as much too low. The figure that is given for the states at the Fermi level is the converged one, and not the mesh's. The phonons' own mesh wasn't refined. At q = (0, 0, 0.5) and q = (0.5, 0, 0.5) in the reciprocal axes of the cell that is given, where a distortion would double the primitive cell, the phonons are merely interpolated, so an instability there could be missed.", "PBEsol treats the f electrons of Yb as ordinary band electrons, which is wrong where they are nearly localised. Their repulsion, which is left out, makes them heavier, and can break pairs or bind them without phonons, so the real heat capacity and transition may be quite different. Semilocal functionals put Yb's filled 4f levels too high, which makes metals of some of its compounds that are really insulators, and this may be one.", "The remaining notes are on the crystal's structure and ground state.", "Learned potentials relaxed some other structures of this formula and put them higher, and DFT didn't calculate them, so one may still be lower.", "The ground state's bands, in r²SCAN, touch or overlap only slightly, and that functional can close a real gap.", "Spin–orbit coupling takes the ground state's density of states at the Fermi level from 0.15 to 1.32 per eV per atom. So large a change may come from a sharp peak, and is then unreliable."]}, "run_times": {"this_property": ["PBEsol single point, 2 runs (9 atoms): 8 s (96 k-points) and 26 s (588 k-points) on 4 vCPUs (Intel Xeon).", "PBEsol relaxation (9 atoms, 225 k-points, 5 steps): 29 s on 4 vCPUs (Intel Xeon).", "PBEsol+SOC DFPT electron–phonon coupling with its ground state, Boltzmann resistivity and Eliashberg equations (9 atoms, 324 k-points, 12-point q-mesh, 6,144-point fine k- and q-mesh): 3.9 h on 60 vCPUs (Intel Xeon).", "Together these used 231 vCPU-hours."]}}